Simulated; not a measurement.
{"formula": "Nd2O2Te", "space_group": "I4/mmm", "property": "Seebeck coefficient against doping and temperature", "of": {"carriers": "electrons"}, "method": {"name": "Boltzmann equation at a constant relaxation time, on r²SCAN's bands with spin–orbit coupling", "program": "VASP 6.6.1 and BoltzTraP2 26.3.1", "known_error": "In our only tests with gaps over 1 eV in r²SCAN, on three oxides and TiCoSb, whose gaps reach 2.2 eV, it fell short of all 14 measured coefficients, typically by a third."}, "notes": ["The bands are VASP's, with its own PAW files, since our DFT code can't give spin–orbit coupling with the PAW files that we made to hold 4f in the core. So their gap without the coupling can differ from the ground state's.", "BoltzTraP2 interpolated the bands from 384 k-points that symmetry leaves distinct, and misses further points near the edges by about 1 meV.", "Each mass is that of one parabolic band with as many electrons and the same conductivity or Seebeck coefficient.", "The values without an axis are for grains of all orientations side by side.", "While one sign of carrier conducts, the coefficient depends on how the relaxation time changes with energy, and not on its length. The second set of values has scattering in proportion to the density of states, which in doped crystals missed measurements by more, nearly always falling short, and sometimes had the wrong sign.", "Doping only moves the Fermi level in the static crystal's bands, which is crude at 10²¹ per cm³. Phonon drag and polarons are left out, and whether the crystal can be so doped or so heated isn't calculated.", "The remaining notes are on the crystal's structure and ground state.", "Nd is calculated as trivalent, with its 4f electrons held in the core, so their moment and levels are left out. Its PAW file is pslibrary's, regenerated with an added f projector that was set by agreement with VASP.", "The gap in r²SCAN is typically 20 to 30% too narrow, by our tests.", "With spin–orbit coupling a gap in r²SCAN is usually too narrow, so it needn't be nearer the real one than the gap without.", "The ground state's values with spin–orbit coupling are our DFT code's without it, plus the changes that VASP finds in r²SCAN, since our DFT code can't add it with our PAW files that hold 4f electrons in the core."], "caution": "Some of these results are doubtful; see the notes after them.", "structure": {"cell": {"a": 4.061, "c": 12.943}, "sites": [["Nd", "4e", 0, 0, 0.34], ["O", "4d", 0, 0.5, 0.25], ["Te", "2a", 0, 0, 0]], "relaxed_in": "r²SCAN", "starting_structure": "a measured one from the Crystallography Open Database"}, "values": {"net_doping_per_cm3": [1e+18, 1e+19, 1e+20, 1e+21], "seebeck_coefficient_microvolt_per_K": {"300 K": [-722, -524, -325, -120], "600 K": [-766, -568, -369, -162], "900 K": [-790, -591, -392, -187]}, "seebeck_coefficient_with_scattering_by_density_of_states_microvolt_per_K": {"300 K": [-751, -553, -355, -148], "600 K": [-796, -598, -398, -187], "900 K": [-812, -614, -414, -204]}, "seebeck_coefficient_by_axis_microvolt_per_K": {"a": {"300 K": [-731, -533, -333, -124], "600 K": [-771, -573, -373, -165], "900 K": [-793, -594, -395, -189]}, "c": {"300 K": [-652, -453, -254, -53], "600 K": [-692, -494, -295, -90], "900 K": [-715, -517, -318, -114]}}, "conductivity_over_relaxation_time_1e18_per_ohm_m_s": {"300 K": [0.0086, 0.086, 0.87, 10], "600 K": [0.01, 0.1, 1.0, 11], "900 K": [0.011, 0.11, 1.2, 12]}, "conductivity_over_relaxation_time_by_axis_1e18_per_ohm_m_s": {"a": {"300 K": [0.011, 0.11, 1.2, 14], "600 K": [0.014, 0.14, 1.5, 16], "900 K": [0.016, 0.16, 1.7, 18]}, "c": {"300 K": [0.0029, 0.029, 0.27, 1.7], "600 K": [0.0019, 0.019, 0.18, 1.4], "900 K": [0.0015, 0.015, 0.15, 1.2]}}, "undoped_seebeck_coefficient_microvolt_per_K": {"900 K": 724}, "undoped_seebeck_coefficient_with_scattering_by_density_of_states_microvolt_per_K": {"900 K": 687}, "undoped_seebeck_coefficient_by_axis_microvolt_per_K": {"a": {"900 K": 722}, "c": {"900 K": 749}}, "undoped_conductivity_over_relaxation_time_1e18_per_ohm_m_s": {"900 K": 0.00022}, "undoped_conductivity_over_relaxation_time_by_axis_1e18_per_ohm_m_s": {"a": {"900 K": 0.00032}, "c": {"900 K": 3.2e-05}}, "undoped_carriers_of_each_sign_per_cm3": {"900 K": 4000000000000000.0}, "fermi_level_above_the_conduction_band_bottom_eV": {"300 K": [-0.16, -0.1, -0.04, 0.05], "600 K": [-0.35, -0.23, -0.11, 0.04], "900 K": [-0.55, -0.37, -0.19, 0.03]}, "conductivity_mass_in_electron_masses": {"300 K": [3.3, 3.3, 3.2, 2.8], "600 K": [2.7, 2.7, 2.7, 2.5], "900 K": [2.5, 2.5, 2.4, 2.3]}, "seebeck_mass_in_electron_masses": {"300 K": [5.9, 5.9, 5.8, 4.5], "600 K": [4.1, 4.1, 4.1, 3.4], "900 K": [3.3, 3.3, 3.3, 2.9]}, "highest_power_factor_over_relaxation_time_1e10_W_per_m_K2_s": {"300 K": 16, "600 K": 30, "900 K": 44}, "doping_at_that_power_factor_per_cm3": {"300 K": 6e+20, "600 K": 9e+20, "900 K": 1e+21}, "seebeck_coefficient_at_that_power_factor_microvolt_per_K": {"300 K": -166, "600 K": -169, "900 K": -187}, "gap_of_these_bands_eV": 1.88}, "ground_state": {"method": "r²SCAN", "program": "our DFT code", "energy_above_hull_meV_per_atom": 0, "magnetic_order_without_4f_moments": "none"}, "notes_on_the_results": {"notes": ["The bands have a gap of 1.88 eV, against a gap of 1.98 eV without spin–orbit coupling. The 4f electrons of Nd are held in the core. That leaves out their moments, which would scatter the carriers, and their levels, which may lie in the gap and trap them.", "Within 0.3 eV of their bottom, the conduction bands have minima at the zone-boundary point k = (0.5, 0.5, 0) (2 valleys). Here k is in the reciprocal axes of the conventional cell. Valleys with a barrier of under 15 meV between them count as one.", "The undoped values hang on the gap, and the coefficient above all on the assumption that electrons and holes have the same relaxation time. At 900 K they hold only for a perfect crystal, since a real one's defects can outnumber so few carriers. At 900 K the coefficient can be tens of μV/K off, since the sums count no state over 18 kT from the Fermi level. At 300 and 600 K the gap is too wide for the sums to give them.", "The highest power factor is sought among the dopings of 10¹⁷ to 10²¹ per cm³ that give the coefficient the carriers' own sign, and leave the Fermi level within 0.5 eV of the gap. At 900 K it is still rising at one of those limits.", "The remaining notes are on the crystal's structure and ground state.", "The ground state's band edges weren't searched for again with spin–orbit coupling, so its gap with that may be too wide."]}, "run_times": {"this_property": ["VASP, r²SCAN single point, 2 runs (5 atoms): 20 s (75 k-points, light settings) and 49 s (243 k-points) on 4 vCPUs.", "VASP, r²SCAN single point with band energies (5 atoms, 100 k-points, bands at 109 k-points): 82 s on 4 vCPUs (AMD EPYC).", "VASP, r²SCAN+SOC single point with band energies, 3 runs (5 atoms, 100 k-points): from 5.5 min (bands at 48 k-points) to 23 min (bands at 196 k-points) on 4 vCPUs, summing to 50 min.", "BoltzTraP2, band interpolation and Boltzmann transport (5 atoms, 4 bands, 384 irreducible k-points): 5 s on 4 vCPUs (AMD EPYC).", "BoltzTraP2, band interpolation and search for valleys (5 atoms, 4 bands, 384 irreducible k-points): 4 s on 4 vCPUs (AMD EPYC).", "Together these used 3.5 vCPU-hours."]}}